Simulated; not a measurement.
{"formula": "SrGa4", "space_group": "I4/mmm", "property": "Seebeck coefficient against doping and temperature", "of": {"carriers": "electrons"}, "method": {"name": "Boltzmann equation at a constant relaxation time, on HSE06's bands with spin–orbit coupling, as our own script fitted them to its levels and r²SCAN's", "program": "The DFT code and BoltzTraP2 26.3.1", "known_error": "In our tests on five undoped semimetals at 300 K, it had the wrong sign in two, and missed the measured coefficients by 8 to 79 μV/K, while it gave another, Fe₂VAl, a false gap of about 1 eV. In later tests with the DFT code on ScAs and WSi₂, whose bands overlap by over 1 eV, it had the right signs, and missed their small coefficients by up to 7 μV/K. Our only test on a doped crystal whose bands overlap by over 0.1 eV in r²SCAN was Cu₃SbSe₄, which is really a semiconductor, and there it missed measured coefficients by up to 370 μV/K."}, "notes": ["Each mass is that of one parabolic band with as many electrons and the same conductivity or Seebeck coefficient. Those are of the electrons alone, and count the undoped crystal's own among them.", "The values without an axis are for grains of all orientations side by side.", "While one sign of carrier conducts, the coefficient depends on how the relaxation time changes with energy, and not on its length. The second set of values has scattering in proportion to the density of states, which in doped crystals missed measurements by more, nearly always falling short, and sometimes had the wrong sign. Among undoped semimetals it had the measured sign in CoSi, NbP, NbAs, TaAs and ScAs, but on r²SCAN's bands not in Fe₂VAl.", "Doping only moves the Fermi level in the static crystal's bands, which is crude at 10²¹ per cm³. Phonon drag and polarons are left out, and whether the crystal can be so doped or so heated isn't calculated."], "caution": "Some of these results are doubtful; see the notes after them.", "structure": {"cell": {"a": 4.432, "c": 10.676}, "sites": [["Sr", "2a", 0, 0, 0], ["Ga", "4d", 0, 0.5, 0.25], ["Ga", "4e", 0, 0, 0.3823]], "relaxed_in": "r²SCAN", "starting_structure": "a measured one from the Crystallography Open Database"}, "values": {"seebeck_coefficient_microvolt_per_K": null}, "ground_state": {"method": "r²SCAN", "program": "dft", "energy_above_hull_meV_per_atom": 0, "magnetic_order": "none"}, "notes_on_the_results": {"notes": ["The interpolation misses further points by about 33 meV, which is more than our check allows. So the figures are only a guide, and aren't counted as this crystal's values.", "The bands are r²SCAN's, corrected by a fit to HSE06's own levels at 81 k-points. Near the edges the fit misses a point that is left out of it by about 28 meV, on average.", "The bands have an overlap of 1.28 eV, against an overlap of 1.25 eV in r²SCAN with spin–orbit coupling. A narrow gap or an overlap can change much with the method, and these results with it.", "Within 0.3 eV of their bottom, the conduction bands have minima at a point near k = (0.12, 0.1, 0.08) (8 valleys), at a point near k = (0.29, 0, 0.25) (8 valleys, 0.23 eV higher) and at a point near k = (0.26, 0, 0.01) (4 valleys, 0.24 eV higher). Here k is in the reciprocal axes of the conventional cell. Valleys with a barrier of under 15 meV between them count as one.", "BoltzTraP2 interpolated the bands from 802 k-points that symmetry leaves distinct, and misses further points in and around the overlap by about 33 meV.", "If the real crystal has a gap, even HSE06 may leave it too narrow or closed, since the structure was relaxed without one, which can move the bonds that set it.", "The undoped crystal's own electrons and holes change the coefficient by 10 μV/K or more up to 10²⁰ per cm³ at 300 K, up to 10²¹ at 600 K and up to 10²¹ at 900 K, and the second set's often at heavier doping and lower temperature too. Those values, of which some even have their sign reversed, hang on the overlap, and on giving electrons and holes the same relaxation time.", "The undoped values hang on the overlap, and the coefficient above all on the assumption that electrons and holes have the same relaxation time. At 600 K the two sets disagree even in its sign, so the bands alone don't settle it.", "The highest power factor is sought among the dopings of 10¹⁷ to 10²¹ per cm³ that give the coefficient the carriers' own sign, and leave the Fermi level within 0.5 eV of the overlap. At 300, 600 and 900 K it is still rising at one of those limits. At 300, 600 and 900 K its coefficient is under 100 μV/K in size, so the carriers' own conduction of heat would leave a poor thermoelectric."]}, "run_times": {"this_property": ["r²SCAN+SOC single point with band energies, 10 runs (5 atoms, 512 k-points): from 7 s (bands at 18 k-points) to 16 s (bands at 132 k-points) on 16 vCPUs (AMD EPYC), summing to 2.2 min.", "Gaussian-process model of a hybrid's correction to the bands, 5 runs: 1 to 2 s each on 4 vCPUs (AMD EPYC), summing to 9 s.", "HSE06+SOC single point with band energies, 4 runs (5 atoms, 75 k-points, light settings): from 4.6 min (bands at 16 k-points) to 6.8 min (bands at 21 k-points) on 16 vCPUs (AMD EPYC), summing to 21 min.", "BoltzTraP2, band interpolation and Boltzmann transport (5 atoms, 6 bands, 802 irreducible k-points): 32 s on 4 vCPUs (AMD EPYC).", "BoltzTraP2, band interpolation and search for valleys (5 atoms, 6 bands, 802 irreducible k-points): 27 s on 4 vCPUs (AMD EPYC).", "Together these used 6.2 vCPU-hours."]}}